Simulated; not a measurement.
{"formula": "TmAgSi", "space_group": "P-62m", "property": "Bader charges", "method": {"name": "r²SCAN, with Bader's analysis of the density", "program": "our DFT code", "known_error": "In our tests on ten compounds of lanthanides with 4f in the core, our DFT code's charge on the lanthanide was 0.03 to 0.08 e higher than VASP's, and no other element's differed by more."}, "notes": ["Sites are numbered by element in the order of the structure's list, and are given only where an element's atoms differ by 0.05 e or more.", "A Bader charge is not an oxidation state: in a salt it's usually smaller, and in an alloy it also counts how the atoms share the space.", "Our own script averages the atoms' charges, and gives any maximum of the density on a bond between two like atoms of a non-metal or metalloid to those atoms.", "Electrons between the atoms, as in an electride, count as an atom's unless the density has a maximum there.", "The remaining notes are on the crystal's structure and ground state.", "Tm is calculated as trivalent, with its 4f electrons held in the core, so their moment and levels are left out. Its PAW file is pslibrary's, regenerated with an added f projector that was set by agreement with VASP."], "caution": "The crystal's structure or ground state is in some doubt; see the notes after the results.", "values": {"mean_charges_e": {"Tm": 1.6, "Ag": -0.52, "Si": -1.08}, "charges_of_unlike_sites_e": {"Si1": -0.74, "Si2": -1.25}, "mean_basin_volumes_Å3": {"Tm": 15.6, "Ag": 20.1, "Si": 21.9}}, "structure": {"cell": {"a": 6.951, "c": 4.129}, "sites": [["Tm", "3f", 0.4182, 0, 0], ["Ag", "3g", 0.7485, 0, 0.5], ["Si", "1a", 0, 0, 0], ["Si", "2d", "1/3", "2/3", 0.5]], "relaxed_in": "r²SCAN", "starting_structure": "a calculated one from the Materials Project"}, "ground_state": {"method": "r²SCAN", "program": "our DFT code", "energy_above_hull_meV_per_atom": 0, "magnetic_order_without_4f_moments": "none"}, "notes_on_the_results": {"notes": ["The remaining notes are on the crystal's structure and ground state.", "Learned potentials relaxed some other structures of this formula and put them higher, and DFT didn't calculate them, so one may still be lower."]}, "run_times": {"this_property": ["Our DFT code, r²SCAN single point with Bader charges (9 atoms, 588 k-points): 29 s on 4 vCPUs (AMD EPYC)."]}}